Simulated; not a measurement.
{"formula": "Cu2CdGeSe4", "space_group": "I-42m", "property": "infrared spectrum", "method": {"name": "r²SCAN, from the harmonic vibrations at Γ and the Born charges", "program": "dft", "known_error": "In our tests of r²SCAN on 200 measured infrared and Raman lines of 41 crystals, half of the frequencies were within 1.6% and nine in ten within 7%, soft ones worst, but no intensity was compared with a measurement."}, "notes": ["By symmetry, the optical modes are 2A1 + 2B1, seen in Raman spectra alone; 4B2 + 6E, seen in both Raman and infrared spectra; and A2, seen in neither.", "The lines are at their harmonic, transverse frequencies. Stability away from Γ wasn't calculated. Only some are described one by one, mostly the strongest. Intensities are areas, averaged over directions and for a mole of the formula as it's written. A relative one has the largest as 100. Brackets give the direction of the field that is absorbed. Only the main shares of the kinetic energy are given. A line with no motion named may still stretch bonds.", "The remaining notes are on the crystal's structure and ground state.", "r²SCAN puts Cu's and Ag's filled d levels too high, so such a compound's gap is typically 0.6 to 1.1 eV too narrow, and can close."], "caution": "Some of these results are doubtful; see the notes after them.", "structure": {"cell": {"a": 5.774, "c": 11.083}, "sites": [["Cu", "4d", 0, 0.5, 0.25], ["Cd", "2a", 0, 0, 0], ["Ge", "2b", 0, 0, 0.5], ["Se", "8i", 0.2306, 0.2306, 0.3647]], "relaxed_in": "r²SCAN", "starting_structure": "a calculated one from the Materials Project"}, "values": {"infrared_active_lines": 10, "strongest_line_cm-1": null}, "ground_state": {"method": "r²SCAN", "program": "dft", "energy_above_hull_meV_per_atom": 3, "magnetic_order": "none"}, "notes_on_the_results": {"notes": ["In r²SCAN the least direct gap is only 0.16 eV, which is too small for us to rely on the response to a field. The response to a field didn't converge with the k-points. The DFT code puts the error of ε∞ at 16. So the spectrum's numbers are only as calculated, and none but the number of lines counts as a value.", "Of the other modes, the infrared spectrum allows the one at 71 cm⁻¹, and forbids those at 65, 172, 175, 190 and 198 cm⁻¹.", "The second strongest line, at 179 cm⁻¹, is 88% as strong as the strongest, so a small error could make them change places.", "The Born charges, as means over directions and each element's atoms, are 1.02 for Cu, 2.44 for Cd, 2.62 for Ge and −1.78 for Se.", "The highest longitudinal wave lies at 271 cm⁻¹.", "The remaining notes are on the crystal's structure and ground state.", "Learned potentials relaxed some other structures of this formula and put them higher, and DFT didn't calculate them, so one may still be lower."]}, "run_times": {"this_property": ["r²SCAN DFPT Γ-point phonons, permittivity and Born charges with their ground state (8 atoms, 200 k-points, 800-point k-mesh for the field's response in a reduced basis): 6.5 min on 16 vCPUs (AMD EPYC).", "r²SCAN DFPT permittivity and Born charges with their ground state (8 atoms, 800 k-points, 1,920-point k-mesh for the field's response in a reduced basis): 8.4 min on 32 vCPUs (AMD EPYC).", "Together these used 6.2 vCPU-hours."]}}